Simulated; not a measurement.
{"formula": "BaSrIr", "space_group": "P2_1/m", "property": "electric field gradients and quadrupole couplings", "method": {"name": "r²SCAN+rVV10", "program": "our DFT code", "known_error": "In our tests on 74 crystals, none a known magnet or with a U, 83 quadrupole couplings lay typically 10% from the measured ones, but small ones can be far off, and in four salts with nearly degenerate d orbitals Fe's Mössbauer splittings were mostly 1.6 to 3 times too large."}, "notes": ["The gradients are for atoms at rest. Vzz is the tensor's principal value of largest size. A coupling is the size of eQVzz/h, for the isotope's tabulated quadrupole moment Q (Stone, IAEA, INDC(NDS)-0833, 2021). The gradients are calculated with harder PAW data than usual, which can change the gradients at elements other than Ir by about a tenth.", "Spin–orbit coupling is left out, which can move the gradients at and beside Ir. In our tests it moved some heavy elements' by next to nothing, and Bi's in Bi₂Se₃ by over half.", "The gradient at Ir is less sure than the known error says. In our repeats of gradients over 0.3 × 10²¹ V/m² that passed our other checks, our DFT code's and VASP's sizes differed by over a quarter at 17 of 48 sites of Ni and 12 of 44 of Ir, against 4% of all others."], "caution": "Some of these results are doubtful; see the notes after them.", "structure": {"cell": {"a": 5.976, "b": 4.569, "c": 9.015, "beta": 103.25}, "sites": [["Ba", "2e", 0.1941, 0.25, 0.3224], ["Sr", "2e", 0.3499, 0.25, 0.849], ["Ir", "2e", 0.9293, 0.25, 0.9844]], "relaxed_in": "r²SCAN+rVV10", "starting_structure": "a calculated one from the Alexandria database"}, "values": {"sites": {"Ba": {"Vzz_1e21_V_per_m2": -11.0, "asymmetry": 0.15, "isotope": "137Ba", "quadrupole_coupling_size_MHz": 62.6, "highest_NQR_line_MHz": 31.4}, "Sr": {"Vzz_1e21_V_per_m2": -7.41, "asymmetry": 0.36, "isotope": "87Sr", "quadrupole_coupling_size_MHz": 54.6, "highest_NQR_line_MHz": 9.01}}}, "ground_state": {"method": "r²SCAN+rVV10", "program": "our DFT code", "energy_above_hull_meV_per_atom": 43, "magnetic_order": "ferromagnetic", "kind_of_order_is_decided_in_this_method": false}, "notes_on_the_results": {"notes": ["The run for the nuclei lost most of the crystal's weak moments, so its values aren't those of the magnetic state.", "By Löwdin's projections, Ir's d orbitals hold 8.01 electrons, and dxy + dx²−y² − (dxz + dyz)/2 − dz² is −0.20, with z along the axis of Vzz. These counts move charge from anions to cations, so they compare only between sites with like neighbours, and to about 0.03 electron. A positive imbalance makes Vzz more positive, but uneven p orbitals, which aren't counted, often outweigh it.", "At Ba and Sr, a coarser mesh of k-points may change the gradient by up to a quarter, or by 0.04 × 10²¹ V/m² where it is small.", "The remaining notes are on the crystal's structure and ground state.", "The magnetic order is undecided, since a rougher run with opposed spins, which are slight within the atomic spheres, ended near or below parallel spins and wasn't followed up. DFT often gives a metal weak moments that the real one lacks, so this one's may not be real."]}, "run_times": {"this_property": ["Our DFT code, r²SCAN+rVV10 single point with electric field gradients, 2 runs (6 atoms, spin-polarised, 800 eV cutoff): 11 min (756 k-points) and 15 min (1,638 k-points) on 16 vCPUs (AMD EPYC).", "Our DFT code, r²SCAN+rVV10 single point, 2 runs (6 atoms, 392 k-points, spin-polarised): 65 to 97 s each on 16 vCPUs (AMD EPYC).", "Together these used 7.6 vCPU-hours."]}}